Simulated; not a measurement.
{"formula": "LaAgHg", "space_group": "P-6m2", "property": "relaxed structure and formation energy", "method": {"name": "r²SCAN", "program": "our DFT code", "known_error": "On alloys and other crystals with few anions or none in our tests, it missed measured formation enthalpies by 0.05 eV per atom and volumes by 1.5% on average. Its competing phases and elements may have used any of our builds. Put on one zero, their energies agreed within 0.13 meV per atom in nine of ten, but about one magnetic run in fifty ended in another state."}, "notes": ["A learned potential took the relaxation's first steps, and DFT finished it. No distortion of lower symmetry was looked for, except any that an order of spins or orbitals brings, so the crystal may be unstable against one.", "The values with spin–orbit coupling rest on a further run, with no atom moved. All the others leave it out. In our tests on six compounds, our DFT code and VASP differed by 0.01 eV per atom on average in the coupling's effect on the formation energy.", "The hull is built from a list of measured and predicted phases of these elements, in the same method. Most of those were relaxed by a learned potential and then loosely by DFT, which in a few left the potential's cell as it was.", "In our tests the cohesive energies of 22 transition metals missed by 0.4 eV per atom on average, and a compound carries its elements' errors in proportion.", "The states at the Fermi level are averaged over about 0.1 eV.", "The formation energy is relative to double hcp La, fcc Ag and solid Hg.", "Our list of phases has no other structure of this formula, so none was compared."], "structure": {"cell": {"a": 4.926, "c": 3.621}, "sites": [["La", "1a", 0, 0, 0], ["Ag", "1d", "1/3", "2/3", 0.5], ["Hg", "1f", "2/3", "1/3", 0.5]], "relaxed_in": "r²SCAN", "before_relaxation": {"source": "a calculated one from the Alexandria database", "space_group": "P-6m2", "cell": {"a": 4.986, "c": 3.575}, "sites": [["La", "1a", 0, 0, 0], ["Ag", "1d", "1/3", "2/3", 0.5], ["Hg", "1f", "2/3", "1/3", 0.5]]}}, "values": {"formation_energy_eV_per_atom": -0.473, "energy_above_hull_meV_per_atom": 0, "cohesive_energy_eV_per_atom": 2.89, "band_gap_eV": 0.0, "states_at_fermi_level_per_eV_per_atom": 0.48, "unenhanced_sommerfeld_coefficient_mJ_per_K2_per_mol_of_atoms": 1.14, "density_g_per_cm3": 9.76, "volume_Å3_per_atom": 25.36, "magnetic_order": "none", "formation_energy_with_spin_orbit_eV_per_atom": -0.517, "band_gap_with_spin_orbit_eV": 0.0, "states_at_fermi_level_with_spin_orbit_per_eV_per_atom": 0.49, "dimensions_of_bonding": 3, "is_polar": false, "nearest_neighbours_Å": {"Ag–Hg": 2.84, "La–Ag": 3.37}, "neighbours": {"La": "6 Ag at 3.37 Å, 6 Hg at 3.37 Å and 2 La at 3.62 Å", "Ag": "3 Hg at 2.84 Å, 6 La at 3.37 Å and 2 Ag at 3.62 Å", "Hg": "3 Ag at 2.84 Å and 6 La at 3.37 Å"}, "shortest_distances_of_other_pairs_Å": {"Hg–Hg": 3.62}, "lowest_mixture_of_other_formulas": [{"formula": "La2AgHg3", "space_group": "Fmmm", "share_of_atoms": 0.667, "formation_energy_eV_per_atom": -0.531, "structure_is_from": "OQMD"}, {"formula": "LaAg2", "space_group": "Imma", "share_of_atoms": 0.333, "formation_energy_eV_per_atom": -0.3, "structure_is_from": "the Materials Project"}], "energy_above_that_mixture_meV_per_atom": -19}, "notes_on_the_results": {"notes": ["The relaxed crystal is itself among the listed phases, one from Alexandria.", "No lower state came from starting with parallel or opposed spins. The first, coarse run had moments, which died in the relaxation."]}, "run_times": {"relaxation_and_ground_state": ["The learned potential PET-MAD, first guess at the structure, which DFT may not use (3 atoms): 12 s on 4 vCPUs (AMD EPYC).", "Our DFT code, r²SCAN single point, 9 runs: from 6 s (3 atoms, 490 k-points, light settings) to 35 s (6 atoms, 240 k-points, spin-polarised, light settings) on 4 vCPUs (Intel Xeon), summing to 2.0 min.", "Our DFT code, r²SCAN relaxation, 2 runs (3 atoms, 704 k-points, spin-polarised, 5 steps): 24 to 34 s each on 4 vCPUs (Intel Xeon).", "Our DFT code, r²SCAN relaxation (3 atoms, 3,528 k-points, 5 steps): 18 s on 16 vCPUs (Intel Xeon).", "Our DFT code, r²SCAN single point with band energies (3 atoms, 704 k-points, bands at 230 k-points): 17 s on 4 vCPUs (Intel Xeon).", "Our DFT code, r²SCAN single point with density of states (3 atoms, 2,304 k-points): 24 s on 4 vCPUs (Intel Xeon).", "Our DFT code, r²SCAN+SOC single point with density of states (3 atoms, 2,304 k-points): 34 s on 16 vCPUs (Intel Xeon).", "Together these used 29 vCPU-minutes."]}}